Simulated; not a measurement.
{"formula": "Na2SrZrCl8", "space_group": "P2/m", "property": "Bader charges", "method": {"name": "r²SCAN+rVV10, with Bader's analysis of the density", "program": "our DFT code", "known_error": "In our tests on over 100 crystals, our DFT code's and VASP's mean charges of an element differed by 0.01 e in the median, and by about 0.3 e at most, in perchlorates, where our DFT code's match a calculation with all the electrons."}, "notes": ["Sites are numbered by element in the order of the structure's list, and are given only where an element's atoms differ by 0.05 e or more.", "A Bader charge is not an oxidation state: in a salt it's usually smaller, and in an alloy it also counts how the atoms share the space.", "Our own script averages the atoms' charges, and gives any maximum of the density on a bond between two like atoms of a non-metal or metalloid to those atoms.", "The remaining notes are on the crystal's structure and ground state.", "The gap of a halide in r²SCAN+rVV10 is typically 25 to 35% too narrow, by our tests."], "structure": {"cell": {"a": 6.136, "b": 8.33, "c": 6.43, "beta": 91.02}, "sites": [["Na", "2i", 0, 0.2462, 0], ["Sr", "1g", 0.5, 0, 0.5], ["Zr", "1h", 0.5, 0.5, 0.5], ["Cl", "2m", 0.2294, 0, 0.155], ["Cl", "2n", 0.2617, 0.5, 0.1864], ["Cl", "4o", 0.2691, 0.2875, 0.6533]], "relaxed_in": "r²SCAN+rVV10", "starting_structure": "a calculated one from the Alexandria database"}, "values": {"mean_charges_e": {"Na": 0.89, "Sr": 1.64, "Zr": 2.47, "Cl": -0.74}, "charges_of_unlike_sites_e": {"Cl1": -0.84, "Cl2": -0.7, "Cl3": -0.7}, "mean_basin_volumes_Å3": {"Na": 9.4, "Sr": 19.3, "Zr": 11.7, "Cl": 34.4}}, "ground_state": {"method": "r²SCAN+rVV10", "program": "our DFT code", "energy_above_hull_meV_per_atom": 62, "magnetic_order": "none"}, "run_times": {"this_property": ["Our DFT code, r²SCAN+rVV10 single point with Bader charges (12 atoms, 108 k-points): 10 s on 16 vCPUs (Intel Xeon)."]}}